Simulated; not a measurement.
{"formula": "MnFeGa", "space_group": "I4mm", "property": "surface energy and work function", "of": {"face": "(1 1 0)", "termination": "MnFeGa, with MnFeGa at 2.17 Å beneath it as cut"}, "method": {"name": "r²SCAN on a slab", "program": "dft", "known_error": "In our r²SCAN tests on four faces of Fe and Ni, work functions were 0.25 to 1.0 eV too low, and Fe's mean surface energy matched measurement; other magnets' are untested."}, "notes": ["The slab was started in the crystal's magnetic order, and no other was tried at the face.", "The surface stress is rough: in our test on one face of a metal, it went from 0.8 to 1.9 N/m with the mesh and the thickness.", "The moments are sizes, for each element's outermost atoms, however deep those lie. Each is within a sphere whose radius is about 0.4 of its atom's shortest bond, so a change in that bond at the face changes the value by that alone.", "The cut breaks 10.9 Fe–Ga (2.55 Å), 10.9 Mn–Fe (2.58 Å), 10.9 Mn–Ga (2.64 Å) and 10.9 Mn–Mn (3.07 Å) bonds per nm², for the two new faces together.", "The slab is bare and stoichiometric. A learned potential (PET-OMat) chose its cut and starting positions, from which r²SCAN relaxed it. A reconstruction may have been missed, and no other thickness was tried.", "The remaining notes are on the crystal's structure and ground state.", "r²SCAN puts the magnetic metals Cr, Fe and Co too low in energy beside many of their compounds, so one that has been made can seem unstable, most of all where that element is among its competing phases.", "r²SCAN can give a metal moments that are too large, or that the real one lacks, and can choose the wrong order.", "r²SCAN's large moments on Mn made several metals' volumes over 5% too large in our tests."], "caution": "The crystal's structure or ground state is in some doubt; see the notes after the results.", "structure": {"cell": {"a": 3.067, "c": 8.495}, "sites": [["Mn", "2a", 0, 0, 0], ["Fe", "2a", 0, 0, 0.3345], ["Ga", "2a", 0, 0, 0.6767]], "relaxed_in": "r²SCAN", "starting_structure": "a calculated one from the Alexandria database", "slab": {"atoms": 15, "thickness_A": 10.8, "surface_cell": {"a": 4.34, "b": 4.77, "gamma": 117.0}}}, "values": {"surface_energy_J_per_m2": 1.46, "work_function_eV": 4.68, "tensile_surface_stress_averaged_over_directions_N_per_m": 1.7, "outer_atoms_move_out_from_slab_middle_A": {"Mn": 0.09, "Fe": -0.22, "Ga": 0.3}, "moment_within_spheres_of_topmost_atoms_μB": {"Mn": 3.87, "Fe": 2.83}, "their_moment_within_spheres_in_the_crystal_μB": {"Mn": 3.48, "Fe": 2.72}}, "ground_state": {"method": "r²SCAN", "program": "dft", "energy_above_hull_meV_per_atom": 98, "magnetic_order": "ferromagnetic"}, "notes_on_the_results": {"notes": ["The remaining notes are on the crystal's structure and ground state.", "The crystal's relaxation moved far from the starting structure.", "Another structure of this formula, one from OQMD in space group Pnma, lies 86 meV per atom below the crystal."]}, "run_times": {"this_property": ["The learned potential PET-OMat, first guess at the structure, which DFT may not use (3 atoms): 10 s on 4 vCPUs (AMD EPYC).", "The learned potential PET-OMat, screening and relaxations of candidate slabs, 3 runs (at most 96 atoms): from 22 s (1 face) to 96 s (12 faces) on 16 vCPUs, summing to 2.5 min.", "r²SCAN relaxation in a fixed cell, 3 runs (spin-polarised, cell with vacuum): from 34 s (12 atoms, 144 k-points, 4 steps) to 56 s (12 atoms, 144 k-points, 7 steps) on 16 vCPUs, summing to 2.1 min.", "r²SCAN single point, 3 runs (spin-polarised, cell with vacuum): from 25 s to 41 s (both of those: 12 atoms, 324 k-points) on 16 vCPUs (AMD EPYC), summing to 98 s.", "r²SCAN single point, 3 runs (3 atoms, spin-polarised): from 74 s (5,184 k-points) to 3.5 min (7,452 k-points) on 4 vCPUs, summing to 7.2 min.", "Together these used 2.2 vCPU-hours.", "These runs were for 3 cuts of its faces together."]}}